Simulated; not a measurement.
{"formula": "TaNbCr4", "space_group": "F-43m", "property": "plasma frequency and Fermi velocity", "method": {"name": "r²SCAN", "program": "The DFT code and BoltzTraP2 26.3.1", "known_error": "In our tests on 28 metals, its plasma frequencies missed the measured ones by 13% in the median and were mostly too high, most of all in the magnets Fe and FeSn, at 1.7 and 2.6 times the measured."}, "notes": ["BoltzTraP2 interpolated the bands from 104 irreducible k-points. The sums over the Fermi surface are at 300 K, without spin–orbit coupling. The plasma frequency is Drude's, unscreened. All electrons are taken to have one mean free path λ, which isn't calculated. Correlations that make electrons heavier are left out.", "The remaining notes are on the crystal's structure and ground state.", "r²SCAN puts the magnetic metals Cr, Fe and Co too low in energy beside many of their compounds, so one that has been made can seem unstable, most of all where that element is among its competing phases."], "structure": {"cell": {"a": 6.903}, "sites": [["Ta", "4a", 0, 0, 0], ["Nb", "4c", 0.25, 0.25, 0.25], ["Cr", "16e", 0.625, 0.625, 0.625]], "relaxed_in": "r²SCAN", "starting_structure": "a calculated one from the Open Quantum Materials Database"}, "values": {"plasma_frequency_eV": 4.07, "rms_fermi_velocity_1e5_m_per_s": 3.03, "resistivity_times_mean_free_path_1e-16_ohm_m2": 10.1}, "ground_state": {"method": "r²SCAN", "program": "dft", "energy_above_hull_meV_per_atom": 106, "magnetic_order": "none"}, "notes_on_the_results": {"notes": ["On their own k-mesh, these sums have 0.94 states per eV and atom at the Fermi level."]}, "run_times": {"this_property": ["r²SCAN single point with band energies, 3 runs (6 atoms, 8×8×8 k-mesh): from 12 s (bands at 45 k-points) to 28 s (bands at 320 k-points) on 4 vCPUs (AMD EPYC), summing to 55 s.", "BoltzTraP2, band interpolation and Boltzmann transport, 2 runs (6 atoms, 5 bands): 7 s (45 irreducible k-points) and 7 s (104 irreducible k-points) on 4 vCPUs (AMD EPYC).", "Together these used 4.6 vCPU-minutes."]}}